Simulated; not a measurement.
{"formula": "RbPH", "space_group": "P1", "property": "band gap", "method": {"name": "HSE06, without phonons or spin–orbit coupling, but for the values that name the coupling", "program": "dft", "known_error": "In our tests on 150 semiconductors to which it gave 1 to 4 eV, HSE06 missed the measured gap by 0.3 eV on average, and was up to about 1 eV too narrow in ionic ones."}, "notes": ["HSE06's band edges were sought on its k-mesh, at points where the ground state's bands lie at or near their edges, and where its own levels pointed to a narrower gap. So a place that symmetry doesn't fix is usually taken from those bands, and is only rough.", "Coordinates of k are in the reciprocal axes of the conventional cell."], "values": {"band_gap_eV": 2.65, "gap_type": "indirect", "valence_top_at": "zone-boundary point k = (0, 0.5, −0.5)", "conduction_bottom_at": "near k = (0, 0.19, 0.25)", "least_direct_gap_eV": 2.8, "least_direct_gap_at": "near k = (0.01, 0.21, 0.27)", "band_gap_with_spin_orbit_eV": 2.64}, "structure": {"cell": {"a": 5.199, "b": 6.235, "c": 6.138, "alpha": 88.7, "beta": 68.26, "gamma": 65.68}, "sites": [["Rb", "1a", 0, 0, 0], ["Rb", "1a", 0.0417, 0.502, 0.4567], ["P", "1a", 0.3843, 0.8814, 0.3725], ["P", "1a", 0.6851, 0.6126, 0.0565], ["H", "1a", 0.3984, 0.738, 0.5597], ["H", "1a", 0.4841, 0.5311, 0.0072]], "relaxed_in": "r²SCAN+rVV10", "starting_structure": "a calculated one from the Alexandria database"}, "ground_state": {"method": "r²SCAN+rVV10", "program": "dft", "energy_above_hull_meV_per_atom": 23, "band_gap_eV": 2.02, "magnetic_order": "none"}, "notes_on_the_results": {"notes": ["The gap with spin–orbit coupling is HSE06's, less the 0.01 eV that the coupling takes from the gap in r²SCAN on this structure."]}, "run_times": {"this_property": ["HSE06 single point with band energies (6 atoms, 60 k-points, bands at 8 k-points): 17 s on 16 vCPUs (Intel Xeon).", "r²SCAN single point, 2 runs (6 atoms): 6 s (60 k-points) and 9 s (245 k-points) on 4 vCPUs (AMD EPYC).", "r²SCAN single point with band energies (6 atoms, 60 k-points, bands at 204 k-points): 14 s on 16 vCPUs (Intel Xeon).", "r²SCAN single point with band energies, 2 runs (6 atoms, 60 k-points): 9 s (bands at 66 k-points) and 9 s (bands at 60 k-points) on 4 vCPUs (AMD EPYC).", "r²SCAN+SOC single point with band energies (6 atoms, 60 k-points, with a search for the band edges over many further k-points): 10 s on 16 vCPUs (AMD EPYC).", "Together these used 13 vCPU-minutes.", "Of these, the runs added for a study of the band edges with spin–orbit coupling (methods run: r²SCAN, r²SCAN+SOC) used 8.6 vCPU-minutes.", "A calculation may also rest on runs that weren't added for it."]}}